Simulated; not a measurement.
{"film": "amorphous Ga–Zn oxide (Ga:Zn = 1:1)", "defect": "an oxygen vacancy", "method": "Plane-wave PAW DFT in VASP 6.6.1, with the potentials In_d, Ga_d_GW, Zn, O and H, at 450 eV, in a periodic amorphous cell of about 72 metal atoms, made self-consistent at the one k-point (¼, ¼, ¼). Each run begins with a rough one in PBEsol, which in a charged cell gives a BRMIX warning, as it starts from neutral atoms. Every run is a single point at a structure that r²SCAN relaxed in our DFT code, in a cell that a learned potential had quenched. A defect's structure is a minimum from a search about one site. It needn't be the lowest there, nor its charge the stable one. The cell has one defect for about 100 O, and a uniform background cancels any charge. Its O are matched to the perfect film's by the least movement, which also names any vacant site, and a distance from the defect is from the nearest of that site and its H. The O K edge is the absorption of X-rays by one O's 1s electron, in the dipole approximation, as the mean of three polarisations. The cell is made self-consistent, without spin, with a whole 1s electron or half of one taken from that O and from the cell, in the meta-GGA r²SCAN or LAK. With that density held, the empty levels are found at four special k-points. A line's energy is its level, plus the cost in total energy of the whole hole in the same functional, plus one constant for each method, which puts crystalline ZnO's highest peak at 537.6 eV, the median of seven published spectra, which span 1.1 eV. Lines are Gaussians, 1 eV wide at half height, and there are no vibrations or excitations of a second electron. Everything is for 528 to 548 eV. The edge is where the cross-section first reaches 0.25 Mb, the mean energy is weighted by it, and a peak is a maximum that stands out by 3% of the highest. An initial-state shift is the depth of r²SCAN's 1s level with no hole, less the mean in the perfect cell. For that, the levels of the half of the atoms that lie furthest from the defect are aligned with the perfect cell's. The O is the hydroxyl's, or at a vacancy the one within 4 Å whose level the vacancy changes most, up or down. It's compared with the O at the same site of the perfect film. A film's spectrum would be the mean over all its O. The initial-state shifts aren't corrected for the charged defect's periodic images or background. In, Ga and Zn count as bonded to O within 2.65, 2.35 and 2.5 Å, and to H within 2.45, 2.2 and 2.25, and H to O within 1.3.", "film's_making": "The film is modelled by 8 cubic, periodic and stoichiometric cells of 162 atoms, with no surface and no hydrogen of their own. A learned potential cooled each from a melt, at 10 K/ps from 1,900 to 700 K, at no pressure. r²SCAN relaxed the cells to zero pressure, though a cube keeps a shear stress of about 1 GPa, and aged them: it put a vacancy (neutral, and +2) or a proton at each O, or a hydride beside each metal atom, relaxed, undid that and relaxed again, and kept any form that was over 0.04 eV lower with no O–O or metal–metal bond. A wider search can still find lower ones. A sputtered or ALD film isn't made so, and its structure may differ.", "known_errors": "At three sites in r²SCAN with a whole hole, a 3×3×3 mesh in place of the four k-points changed the cross-section by 1% on average, and moved the edge and peaks by at most 0.1 eV, though a faint peak can come or go. No larger cell was tried, and no second code has repeated a spectrum.", "lab_check": "Six measured peaks of crystalline β-Ga₂O₃, In₂O₃ and Mg(OH)₂ were compared with our nearest ones. On the scale that we had fixed beforehand, from the highest peaks of ZnO and MgO, r²SCAN's with a whole hole were 1.0 eV off on average, or 30% of the peaks' spacing, which misses our bar of 15%. That matched different peaks of MgO, so after seeing the spectra we set the scale here on ZnO alone. On it the miss is 0.5 eV (15%) with a whole hole in either functional, which is no fresh test. Half a hole does as well on the oxides, but gives no separate first peak in the hydroxide. The heights weren't checked, and we found no measured spectrum of a film like these or of a defect.", "series": "O K edges: oxygen vacancies in amorphous Ga–Zn oxide (Ga:Zn = 1:1)", "cell": {"name": "cell 3, site 78", "atoms_with_no_defect": "Ga36 Zn36 O90", "side_Å": 12.71, "film's_density_g/cm³": 5.17}, "charge": "+2", "metals_about_the_vacant_site_in_the_perfect_film": "Ga2Zn", "atoms_within_4_Å_of_the_defect_or_described_below,_by_their_numbers_in_this_cell,_xyz_in_Å": "the vacant site: 0.00 0.00 0.00; O 96: 1.85 0.42 -0.15; Ga 27: 0.63 1.75 -0.58; Zn 41: 1.48 -1.37 0.29; O 126: -0.07 0.93 -2.15; O 111: -0.81 2.56 0.14; Ga 31: -1.64 -0.02 -2.16; O 125: -2.86 0.09 -0.73; O 137: 0.60 -3.03 -0.20; O 158: -1.99 -2.35 0.72; O 72: -1.30 -1.81 -2.25; Ga 5: -1.20 -2.97 -0.80; O 92: 1.46 -2.04 2.15; Zn 57: 2.84 -0.02 -1.86; Zn 52: -0.56 2.89 2.12; Ga 23: -3.40 -1.21 0.56; O 85: 1.81 2.85 -1.47; O 116: 2.82 -1.98 -1.35; O 93: 1.33 2.63 2.34; Zn 38: 0.35 -1.39 3.72", "O": "atom 93", "is": "the most changed O within 4 Å", "neighbours_(and_how_many_O_each_metal_has)": "Ga at 1.84 Å (4 O), Ga at 1.85 Å (4 O), Zn at 1.93 Å (4 O)", "from_the_defect_Å": 3.76, "in_the_perfect_film": "Ga at 1.92 Å (4 O), Ga at 1.93 Å (4 O), Zn at 2.08 Å (4 O), Ga at 2.18 Å (5 O)", "moved_from_there_Å": 0.33, "initial-state_shift_in_r²SCAN_eV": 0.16, "of_which_the_change_from_the_perfect_film_eV": -0.9, "absorption_in_the_perfect_film": {"cross-section_in_Mb_at_every_0.5_eV_from_528_eV": {"r²SCAN, whole hole": "0.00 0.00 0.00 0.00 0.00 0.00 0.00 0.00 0.01 0.04 0.13 0.38 0.82 1.46 1.98 1.80 1.22 0.94 1.00 1.00 0.83 0.67 0.54 0.46 0.43 0.41 0.39 0.35 0.33 0.32 0.32 0.33 0.35 0.35 0.34 0.31 0.26 0.23 0.23 0.26 0.27", "r²SCAN, half a hole": "0.00 0.00 0.00 0.00 0.00 0.00 0.00 0.01 0.02 0.06 0.17 0.32 0.55 0.94 1.55 1.78 1.44 1.35 1.53 1.49 1.19 0.94 0.78 0.68 0.63 0.60 0.52 0.47 0.44 0.41 0.42 0.44 0.45 0.43 0.39 0.35 0.29 0.27 0.29 0.30 0.29", "LAK, whole hole": "0.00 0.00 0.00 0.00 0.00 0.00 0.00 0.00 0.01 0.05 0.17 0.45 0.91 1.51 1.91 1.62 1.09 0.90 1.00 0.97 0.79 0.62 0.51 0.43 0.40 0.39 0.37 0.33 0.33 0.32 0.32 0.34 0.35 0.34 0.33 0.29 0.25 0.23 0.23 0.26 0.26"}, "peaks_in_eV_(and_Mb)": {"r²SCAN, whole hole": "535.1 (2.01), 537.2 (1.03)", "r²SCAN, half a hole": "535.4 (1.80), 537.2 (1.56)", "LAK, whole hole": "535.0 (1.91), 537.2 (1.02)"}, "edge_eV": {"r²SCAN, whole hole": 533.29, "r²SCAN, half a hole": 533.28, "LAK, whole hole": 533.19}, "mean_energy_eV": {"r²SCAN, whole hole": 538.23, "r²SCAN, half a hole": 538.66, "LAK, whole hole": 538.2}}, "absorption_with_the_defect": {"cross-section_in_Mb_at_every_0.5_eV_from_528_eV": {"r²SCAN, whole hole": "0.00 0.00 0.00 0.00 0.00 0.00 0.00 0.01 0.03 0.10 0.25 0.48 0.79 1.01 1.09 1.09 1.15 1.28 1.30 1.14 0.93 0.73 0.60 0.53 0.52 0.48 0.39 0.34 0.35 0.37 0.40 0.38 0.36 0.36 0.39 0.38 0.31 0.28 0.28 0.28 0.28", "r²SCAN, half a hole": "0.00 0.00 0.00 0.00 0.00 0.00 0.01 0.02 0.06 0.12 0.23 0.39 0.58 0.73 0.80 0.87 1.04 1.29 1.49 1.52 1.30 1.06 0.93 0.86 0.82 0.65 0.52 0.49 0.50 0.51 0.49 0.46 0.43 0.46 0.50 0.42 0.36 0.34 0.33 0.31 0.30", "LAK, whole hole": "0.00 0.00 0.00 0.00 0.00 0.00 0.00 0.01 0.05 0.14 0.32 0.55 0.82 0.96 1.04 1.06 1.12 1.25 1.26 1.06 0.85 0.68 0.56 0.49 0.48 0.45 0.38 0.35 0.35 0.38 0.39 0.38 0.35 0.35 0.38 0.37 0.31 0.28 0.28 0.27 0.27"}, "peaks_in_eV_(and_Mb)": {"r²SCAN, whole hole": "536.8 (1.32), 543.0 (0.40), 545.2 (0.40)", "r²SCAN, half a hole": "537.3 (1.54), 544.9 (0.50)", "LAK, whole hole": "536.8 (1.28), 543.0 (0.39), 545.2 (0.39)"}, "edge_eV": {"r²SCAN, whole hole": 533.01, "r²SCAN, half a hole": 533.08, "LAK, whole hole": 532.83}, "mean_energy_eV": {"r²SCAN, whole hole": 538.66, "r²SCAN, half a hole": 539.15, "LAK, whole hole": 538.6}}, "change_from_the_perfect_film_eV": {"edge": {"r²SCAN, whole hole": -0.28, "r²SCAN, half a hole": -0.2, "LAK, whole hole": -0.35}, "mean energy": {"r²SCAN, whole hole": 0.43, "r²SCAN, half a hole": 0.5, "LAK, whole hole": 0.41}}, "run_times": ["r²SCAN ground state, with core levels and field gradients, in VASP, 2 runs (161 to 162 atoms): 382 to 385 s each on 16 vCPUs (Intel Xeon).", "r²SCAN single point with a core hole, and its absorption at that density, in VASP, 2 runs (161 to 162 atoms): 1,410 to 1,782 s each on 16 vCPUs (AMD EPYC).", "r²SCAN single point with half a core hole, and its absorption at that density, in VASP, 2 runs (161 to 162 atoms): 1,736 to 2,511 s each on 16 vCPUs (AMD EPYC, Intel Xeon).", "LAK single point with a core hole, and its absorption at that density, in VASP, 2 runs (161 to 162 atoms): 1,863 to 2,678 s each on 16 vCPUs (AMD EPYC).", "LAK ground state, with core levels and field gradients, in VASP, 2 runs (161 to 162 atoms): 519 to 584 s each on 16 vCPUs (Intel Xeon)."]}